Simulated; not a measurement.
{"formula": "Hf3IrPd2Al3", "space_group": "P-62m", "property": "plasma frequency and Fermi velocity", "method": {"name": "r²SCAN", "program": "The DFT code and BoltzTraP2 26.3.1", "known_error": "In our tests on 28 metals, its plasma frequencies missed the measured ones by 13% in the median and were mostly too high, most of all in the magnets Fe and FeSn, at 1.7 and 2.6 times the measured."}, "notes": ["BoltzTraP2 interpolated the bands from 140 irreducible k-points. The sums over the Fermi surface are at 300 K, without spin–orbit coupling. The plasma frequency is Drude's, unscreened. All electrons are taken to have one mean free path λ, which isn't calculated. Correlations that make electrons heavier are left out."], "caution": "The crystal's structure or ground state is in some doubt; see the notes after the results.", "values": {"plasma_frequency_eV": 3.72, "rms_fermi_velocity_1e5_m_per_s": 4.27, "resistivity_times_mean_free_path_1e-16_ohm_m2": 15.9, "lowest_plasma_frequency_eV": 2.25, "highest_plasma_frequency_eV": 5.6, "resistivity_times_mean_free_path_along_best_axis_1e-16_ohm_m2": 7.13, "resistivity_times_mean_free_path_along_worst_axis_1e-16_ohm_m2": 41.7}, "structure": {"cell": {"a": 6.951, "c": 3.723}, "sites": [["Hf", "3f", 0.4034, 0, 0], ["Ir", "1a", 0, 0, 0], ["Pd", "2d", "1/3", "2/3", 0.5], ["Al", "3g", 0.7487, 0, 0.5]], "relaxed_in": "r²SCAN", "starting_structure": "a calculated one from the Open Quantum Materials Database"}, "ground_state": {"method": "r²SCAN", "program": "dft", "energy_above_hull_meV_per_atom": 38, "magnetic_order": "none"}, "notes_on_the_results": {"notes": ["The plasma frequency is 2.25 eV in the ab plane and 5.60 along c, with a root mean square of 3.72. On their own k-mesh, these sums have 0.50 states per eV and atom at the Fermi level.", "The resistivity times λ is 41.7 × 10⁻¹⁶ Ω m² in the ab plane and 7.13 along c, with a harmonic mean of 15.9.", "The remaining notes are on the crystal's structure and ground state.", "Started from a learned potential's guess instead, DFT relaxes the crystal into another form, with space group P-62m and 17.27 Å³ per atom, which is 15 meV per atom lower, and which the energy above the hull doesn't count."]}, "run_times": {"this_property": ["r²SCAN single point with band energies (9 atoms, 396 k-points, bands at 56 k-points): 16 s on 4 vCPUs (AMD EPYC).", "r²SCAN single point with band energies, 2 runs (9 atoms, 396 k-points): 15 s (bands at 140 k-points) and 26 s (bands at 320 k-points) on 16 vCPUs (AMD EPYC).", "BoltzTraP2, band interpolation and Boltzmann transport, 2 runs (9 atoms, 6 bands): 3 s (56 irreducible k-points) and 4 s (140 irreducible k-points) on 4 vCPUs (AMD EPYC).", "Together these used 12 vCPU-minutes."]}}